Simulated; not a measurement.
{"formula": "Ag3Te", "space_group": "Pm-3m", "property": "plasma frequency and Fermi velocity", "method": {"name": "r²SCAN", "program": "The DFT code and BoltzTraP2 26.3.1", "known_error": "In our tests on 28 metals, its plasma frequencies missed the measured ones by 13% in the median and were mostly too high, most of all in the magnets Fe and FeSn, at 1.7 and 2.6 times the measured."}, "notes": ["BoltzTraP2 interpolated the bands from 110 irreducible k-points. The sums over the Fermi surface are at 300 K, without spin–orbit coupling. The plasma frequency is Drude's, unscreened. All electrons are taken to have one mean free path λ, which isn't calculated. Correlations that make electrons heavier are left out."], "values": {"plasma_frequency_eV": 5.83, "rms_fermi_velocity_1e5_m_per_s": 11.2, "resistivity_times_mean_free_path_1e-16_ohm_m2": 16.8}, "structure": {"cell": {"a": 4.317}, "sites": [["Ag", "3c", 0, 0.5, 0.5], ["Te", "1a", 0, 0, 0]], "relaxed_in": "r²SCAN", "starting_structure": "a calculated one from the Alexandria database"}, "ground_state": {"method": "r²SCAN", "program": "dft", "energy_above_hull_meV_per_atom": 102, "magnetic_order": "none"}, "notes_on_the_results": {"notes": ["On their own k-mesh, these sums have 0.21 states per eV and atom at the Fermi level."]}, "run_times": {"this_property": ["r²SCAN single point with band energies, 3 runs (4 atoms, 9×9×9 k-mesh): from 6 s (bands at 110 k-points) to 13 s (bands at 320 k-points) on 4 vCPUs, summing to 26 s.", "BoltzTraP2, band interpolation and Boltzmann transport, 2 runs (4 atoms, 2 bands): 4 s (56 irreducible k-points) and 4 s (110 irreducible k-points) on 4 vCPUs (AMD EPYC).", "Together these used 2.3 vCPU-minutes."]}}